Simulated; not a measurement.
{"material": "amorphous Co₇₃B₁₅Ga₁₂", "nominal_atomic_percent": {"B": 15.0, "Co": 73.0, "Ga": 12.0}, "how_its_cells_were_made": "The learned potential PET-OMat-S 1.0 cooled 4 melts of about 100 atoms (starting temperature 2600 to 2900 K) at 70 to 81 K/ps, with its pressure corrected to DFT's, to 45% of their starting temperature, and then to 300 K in a few ps. VASP, in r²SCAN at one k-point, with collinear spin from a ferromagnetic start, then relaxed each glass's atoms and volume at 0 K. So fast a quench leaves more disorder than a real glass has, and the composition may really crystallise or unmix.", "cell": "Number 4 of 4. One cell's values scatter about the glass's.", "atoms_in_the_cell": {"B": 15, "Co": 73, "Ga": 12}, "structure": {"method": "A learned potential's quench, relaxed in r²SCAN by VASP.", "cubic_cell_side_angstrom": 10.134, "positions_angstrom": {"B": [[4.31, 4.25, 0.94], [9.21, 4.99, 0.69], [7.79, 0.48, 3.76], [7.93, 8.86, 6.51], [9.62, 7.27, 3.14], [0.37, 9.55, 6.42], [2.0, 9.93, 7.17], [4.62, 8.79, 1.04], [5.63, 7.51, 4.72], [3.71, 0.5, 3.51], [8.79, 1.54, 8.92], [3.46, 6.43, 8.86], [2.14, 7.16, 1.91], [5.66, 1.52, 1.17], [9.0, 2.41, 5.95]], "Co": [[4.9, 7.9, 9.01], [6.91, 1.47, 9.7], [5.8, 0.45, 3.21], [4.67, 2.82, 2.32], [8.86, 0.35, 5.54], [8.07, 4.41, 2.16], [9.0, 0.64, 0.64], [2.6, 0.43, 5.27], [2.8, 4.94, 2.11], [3.97, 4.15, 4.19], [6.18, 0.25, 6.05], [4.09, 9.51, 7.21], [2.58, 2.18, 3.21], [2.73, 8.86, 0.42], [2.89, 4.73, 9.78], [2.37, 2.79, 0.85], [1.7, 6.73, 10.12], [8.57, 3.14, 0.12], [5.43, 5.64, 5.3], [8.96, 3.03, 3.93], [4.71, 0.1, 9.53], [6.29, 5.69, 7.53], [6.83, 3.6, 8.48], [7.12, 8.83, 4.61], [1.61, 5.84, 7.91], [8.12, 8.94, 2.5], [3.13, 8.75, 2.78], [6.4, 9.75, 1.0], [7.57, 5.44, 9.77], [5.48, 5.37, 2.17], [5.39, 1.56, 7.82], [8.3, 8.67, 0.02], [3.89, 0.66, 1.52], [4.0, 4.62, 7.57], [10.12, 7.8, 7.65], [7.14, 1.95, 4.86], [9.35, 3.22, 7.95], [2.48, 3.02, 5.59], [3.96, 6.85, 1.0], [0.57, 4.41, 9.74], [5.63, 8.06, 2.7], [9.47, 8.19, 4.98], [7.63, 7.47, 8.31], [6.38, 7.31, 0.57], [8.95, 9.89, 7.97], [9.57, 0.71, 2.92], [2.46, 0.72, 9.12], [7.9, 4.26, 6.01], [5.2, 5.36, 9.59], [4.41, 2.57, 9.76], [9.27, 5.47, 3.99], [7.87, 6.71, 5.99], [8.44, 6.74, 1.62], [4.54, 1.79, 4.83], [3.3, 1.64, 7.18], [4.53, 9.18, 4.84], [9.02, 5.49, 7.83], [6.58, 9.6, 8.32], [0.11, 3.0, 1.78], [5.95, 7.98, 6.64], [0.53, 1.92, 9.61], [3.96, 6.96, 6.97], [0.4, 8.36, 1.71], [7.66, 1.69, 7.26], [1.39, 6.91, 3.79], [0.52, 5.73, 1.84], [1.98, 8.21, 5.91], [0.31, 3.87, 5.97], [7.49, 1.9, 2.13], [2.41, 8.22, 8.32], [9.62, 6.73, 9.74], [0.65, 1.33, 7.05], [6.33, 3.59, 0.72]], "Ga": [[2.62, 5.5, 5.66], [7.21, 6.47, 3.63], [3.84, 6.65, 3.64], [1.06, 9.33, 3.88], [1.85, 3.32, 8.02], [0.21, 6.23, 5.91], [5.6, 3.38, 6.28], [0.52, 9.25, 9.53], [1.42, 0.58, 1.49], [1.19, 4.2, 3.7], [6.4, 3.8, 3.75], [0.67, 1.71, 4.67]]}}, "density": {"method": "The volume that VASP's r²SCAN gave after the learned potential's quench.", "known_error": "Against 31 measured amorphous metals it was 3% high on average, and its root-mean-square error in a change was 9%.", "g_per_cm3": 8.46}}